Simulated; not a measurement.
{"subject": "Diffusion of Ta in place of Si, with one Si vacancy, along the (211) twin boundary of MoSi2 (C11b)", "series": ["Vacancies, alone or with a guest, diffusing along the (211) twin boundary of MoSi2 (C11b), in which the moving element changes", "Diffusion of Ta in place of Si, with one Si vacancy, along grain boundaries of MoSi2 (C11b), in which the boundary changes"], "method": "Plane-wave PAW r²SCAN, at a cutoff of 450 eV, with no spin–orbit coupling, zero-point energy, tunnelling or entropy. The periodic cell has 162 sites and one defect, 8.4 Å from its images. Its size is fixed, as are the atoms at its second boundary, 12.9 Å away. The perfect crystal's cell has 81 sites, and meshes that are about as dense. The perfect crystal's lowest form was also relaxed in r²SCAN in a cell of 432 sites. That changes its lowest energy by -0.36 eV in r²SCAN, -0.29 eV in PBEsol and -0.30 eV in RPBE, and the segregation energies count from there. The perfect crystal's barriers are still the smaller cell's. A learned potential proposed the defect's forms and the hops between them, some of several atoms at once, within about 4.5 Å of the boundary. An optimiser of ours then relaxed on r²SCAN's forces the forms that might be lowest, and the forms and saddles of the lowest routes, aiming at 0.03 eV/Å, on 4 k-points and with a Gaussian smearing of 0.25 eV. Those runs had no spin. It passed by those of the host's hops that the potential, corrected by the case's DFT results, put about 0.3 eV or more under their route's top. Hops in which atoms pass from site to site in a ring round the cell, or that take an antisite about half its width from the rest of the defect, were left out. Each relaxed hop was traced from end to end, in steps that move no atom by more than about 1 Å, so a short one may have no points but its ends and its top. No frequencies were calculated. Each energy is a single point on 27 k-points, with a search for lower electronic states, extrapolated from a smearing of 0.15 eV. There the program solves a few k-points and interpolates to the rest, and the search's trials take a coarser mesh. The other methods are such single points on r²SCAN's deciding structures, on 27 k-points, scaled to their own volume of MoSi2: PBEsol (300 eV, lengths × 0.9978) and RPBE (300 eV, lengths × 1.0101). Lengths, charges and moments are r²SCAN's. A route is a chain of hops that carries Ta on without end, at least partly along the named direction, and its migration barrier is its highest point over that defect's lowest form. A guest and its vacancy or extra atom travel together, within about half the cell's width, so routes on which they part are left out. Of the host's atoms only Si was sent from site to site, so forms and routes with antisites weren't sought, though any that turned up count. They could raise or lower the barrier. Each migration barrier counts from the lowest state in its own cell, so where the boundary binds the mover it can have a higher one than the crystal and still carry more.", "known_errors": "In random cases without a gap, a second search, twice as hard and on another potential, changed the easiest direction's value by 0.03 eV on average (2% of the mean value), and by over 0.1 eV in 4 of 32, and the other direction's by 0.02 eV on average (1% of the mean value), and by over 0.1 eV in 3 of 32. In tests, mostly of metals' grain boundaries, a new search in a cell of about twice the area changed the easiest direction's value by 0.15 eV on average (8% of the mean value), and by over 0.1 eV in 7 of 12, and the other direction's by 0.13 eV on average (6% of the mean value), and by over 0.1 eV in 3 of 11. One ordered boundary or interface at 0 K isn't a real one, which is more disordered and has many routes. In MoSi2 and WSi2 a defect's energy can converge slowly with the cell's size. So a weak binding's sign may differ at a lower coverage. ", "lab_check": "Too few measurements could be compared to pass or fail our migration barriers in conducting compounds. The mean error of r²SCAN was 1.56 eV for 3 loosely measured activation energies of guests in films of TiN (205% of their size, with all of ours too high). Such measurements disagree widely, and a film may have open gaps between its grains.", "clean_boundary": {"method": "r²SCAN", "crystal": "C11b", "disorientation_deg": 42.11, "energy_J_m2": 1.551, "excess_volume_A": 0.22, "work_of_separation_J_m2": 3.24, "roomiest_hole_radius_A": 2.23, "roomiest_hole_radius_in_the_bulk_A": 1.73, "repeat_in_coincidence_cells": 1, "found_by": "A search of 886 trials on interatomic potentials, ranked by the learned PET-MAD, varied the grains' slide, the boundary's number of atoms and its repeat, at the crystal's composition. r²SCAN relaxed the lowest candidates, and this is the lowest of those that ended soundly, or the simplest that ties with it."}, "in_the_perfect_crystal": [{"defect": "Ta in place of Si, with one Si vacancy", "searched": {"PET-MAD": {"starts": 42, "forms": 11, "paths": 15}, "r²SCAN": {"forms": 2, "paths": 2}}, "forms": [{"form": "A", "Ta": {"neighbours_A": {"Mo": [2.51, 2.58, 2.82, 2.82, 3.24], "Si": [2.62, 2.62, 2.75, 2.75, 2.86, 3.0]}, "next_atom_beyond_those_A": 3.65, "Voronoi_volume_A3": 16.4, "from_the_nearest_Si_site_A": 0.65, "Bader_charge_e": 1.06}, "emptiest_Si_site_before_it_was_emptied": {"neighbours_A": {"Si": [2.58, 2.63, 2.63, 2.63, 2.63, 3.2, 3.2, 3.2, 3.2], "Mo": [2.6, 2.6, 2.6, 2.6, 2.62]}, "next_atom_beyond_those_A": 4.11, "Voronoi_volume_A3": 13.4}, "nearest_atom_to_that_site_now_A": 1.98, "Ta_to_that_A": 1.98, "over_the_lowest_form_eV": {"r²SCAN": 0.0}}, {"form": "B", "Ta": {"neighbours_A": {"Mo": [2.64, 2.65, 2.66, 2.69, 2.69], "Si": [2.65, 2.65, 2.66, 2.7, 2.7, 3.18, 3.18, 3.3]}, "next_atom_beyond_those_A": 4.05, "Voronoi_volume_A3": 14.3, "from_the_nearest_Si_site_A": 0.06, "Bader_charge_e": 0.95}, "emptiest_Si_site_before_it_was_emptied": {"neighbours_A": {"Si": [2.58, 2.63, 2.63, 2.63, 2.63, 3.2, 3.2, 3.2, 3.2], "Mo": [2.6, 2.6, 2.6, 2.6, 2.62]}, "next_atom_beyond_those_A": 4.11, "Voronoi_volume_A3": 13.4}, "nearest_atom_to_that_site_now_A": 2.48, "Ta_to_that_A": 3.16, "over_the_lowest_form_eV": {"r²SCAN": 0.96}}], "main_hops": [{"hop": 1, "between_forms": ["A", "A"], "atoms_that_move_A": [["Ta", 1.34]], "Ta_at_the_top": {"neighbours_A": {"Mo": [2.49, 2.49], "Si": [2.64, 2.64, 2.64, 2.64]}, "next_atom_beyond_those_A": 3.18, "Voronoi_volume_A3": 17.0, "Bader_charge_e": 1.05}, "top_over_its_two_ends_eV": {"r²SCAN": [0.4, 0.4]}, "top_over_the_lowest_form_eV": {"r²SCAN": 0.4}}, {"hop": 2, "between_forms": ["A", "B"], "atoms_that_move_A": [["Si", 2.42]], "Si_at_the_top": {"neighbours_A": {"Mo": [2.38, 2.47, 2.72], "Si": [2.4, 2.5, 2.92], "Ta": [2.71]}, "next_atom_beyond_those_A": 3.08, "Voronoi_volume_A3": 16.3, "Bader_charge_e": -0.08}, "top_over_its_two_ends_eV": {"r²SCAN": [1.23, 0.26]}, "top_over_the_lowest_form_eV": {"r²SCAN": 1.23}}], "lowest_route_in_any_direction": {"hops_in_a_repeat": 10, "repeat_A": 4.53, "highest_hop": 2, "migration_barrier_eV": {"r²SCAN": 1.23, "PBEsol": 1.24, "RPBE": 1.15}}}], "at_the_boundary": [{"defect": "Ta in place of Si, with one Si vacancy", "searched": {"PET-MAD": {"starts": 169, "forms": 142, "paths": 199}, "r²SCAN": {"forms": 19, "paths": 11, "further_tops_looked_at": 1}}, "forms": [{"form": "A", "Ta": {"height_A": 0.0, "neighbours_A": {"Si": [2.61, 2.62, 2.76, 2.76, 2.79], "Mo": [2.85, 2.86, 2.92, 2.92, 2.92]}, "next_atom_beyond_those_A": 3.5, "Voronoi_volume_A3": 17.6, "from_the_nearest_Si_site_A": 1.32, "Bader_charge_e": 1.06}, "emptiest_Si_site_before_it_was_emptied": {"height_A": 1.23, "neighbours_A": {"Si": [2.45, 2.5, 2.61, 2.68, 2.73], "Mo": [2.47, 2.61, 2.61, 2.67]}, "next_atom_beyond_those_A": 3.04, "Voronoi_volume_A3": 13.9}, "nearest_atom_to_that_site_now_A": 1.32, "Ta_to_that_A": 1.32, "over_the_lowest_form_eV": {"r²SCAN": 0.0}}, {"form": "B", "Ta": {"height_A": 0.12, "neighbours_A": {"Si": [2.62, 2.63, 2.73, 2.76, 3.05, 3.24], "Mo": [2.66, 2.71, 2.72, 2.81, 3.05, 3.27]}, "next_atom_beyond_those_A": 3.56, "Voronoi_volume_A3": 16.4, "from_the_nearest_Si_site_A": 0.13, "Bader_charge_e": 0.96}, "emptiest_Si_site_before_it_was_emptied": {"height_A": 1.23, "neighbours_A": {"Si": [2.45, 2.5, 2.61, 2.68, 2.73], "Mo": [2.47, 2.61, 2.61, 2.67]}, "next_atom_beyond_those_A": 3.04, "Voronoi_volume_A3": 13.9}, "nearest_atom_to_that_site_now_A": 2.25, "Ta_to_that_A": 2.63, "over_the_lowest_form_eV": {"r²SCAN": 0.72}}, {"form": "C", "Ta": {"height_A": 1.02, "neighbours_A": {"Si": [2.44, 2.69, 2.72, 2.72], "Mo": [2.64, 2.67, 2.71, 2.73]}, "next_atom_beyond_those_A": 3.17, "Voronoi_volume_A3": 16.6, "from_the_nearest_Si_site_A": 0.22, "Bader_charge_e": 0.85}, "emptiest_Si_site_before_it_was_emptied": {"height_A": 0.0, "neighbours_A": {"Si": [2.55, 2.68, 2.68, 2.73, 2.73], "Mo": [2.62, 2.62, 2.68, 2.77]}, "next_atom_beyond_those_A": 3.2, "Voronoi_volume_A3": 15.3}, "nearest_atom_to_that_site_now_A": 2.36, "Ta_to_that_A": 2.6, "over_the_lowest_form_eV": {"r²SCAN": 2.24}}, {"form": "D", "Ta": {"height_A": 2.32, "neighbours_A": {"Mo": [2.58, 2.66, 2.8, 2.81, 2.86], "Si": [2.6, 2.69, 2.73, 2.77, 3.0, 3.07, 3.15]}, "next_atom_beyond_those_A": 3.42, "Voronoi_volume_A3": 15.9, "from_the_nearest_Si_site_A": 0.3, "Bader_charge_e": 1.02}, "emptiest_Si_site_before_it_was_emptied": {"height_A": 1.99, "neighbours_A": {"Si": [2.41, 2.57, 2.61, 2.62, 2.65], "Mo": [2.58, 2.59, 2.6, 2.64, 2.65]}, "next_atom_beyond_those_A": 3.22, "Voronoi_volume_A3": 13.3}, "nearest_atom_to_that_site_now_A": 2.1, "Ta_to_that_A": 2.36, "over_the_lowest_form_eV": {"r²SCAN": 2.46}}, {"form": "E", "Ta": {"height_A": 2.22, "neighbours_A": {"Si": [2.52, 2.55, 2.71, 2.76, 2.82], "Mo": [2.57, 2.62, 2.65, 2.85, 2.91]}, "next_atom_beyond_those_A": 3.32, "Voronoi_volume_A3": 15.9, "from_the_nearest_Si_site_A": 0.33, "Bader_charge_e": 0.91}, "emptiest_Si_site_before_it_was_emptied": {"height_A": 2.45, "neighbours_A": {"Si": [2.57, 2.59, 2.65, 2.66, 2.77, 3.07, 3.18, 3.2, 3.22], "Mo": [2.58, 2.61, 2.62, 2.62, 2.74]}, "next_atom_beyond_those_A": 4.1, "Voronoi_volume_A3": 13.9}, "nearest_atom_to_that_site_now_A": 2.39, "Ta_to_that_A": 2.39, "over_the_lowest_form_eV": {"r²SCAN": 2.9}}], "main_hops": [{"hop": 1, "between_forms": ["E", "D"], "atoms_that_move_A": [["Ta", 2.1]], "Ta_at_the_top": {"height_A": 2.34, "neighbours_A": {"Mo": [2.47, 2.54], "Si": [2.47, 2.56, 2.6]}, "next_atom_beyond_those_A": 3.04, "Voronoi_volume_A3": 17.6, "Bader_charge_e": 0.94}, "top_over_its_two_ends_eV": {"r²SCAN": [0.69, 1.13]}, "top_over_the_lowest_form_eV": {"r²SCAN": 3.58}}, {"hop": 2, "between_forms": ["C", "B"], "atoms_that_move_A": [["Ta", 2.51]], "Ta_at_the_top": {"height_A": 0.75, "neighbours_A": {"Si": [2.45], "Mo": [2.5, 2.53, 2.55]}, "next_atom_beyond_those_A": 3.1, "Voronoi_volume_A3": 18.8, "Bader_charge_e": 0.79}, "top_over_its_two_ends_eV": {"r²SCAN": [1.72, 3.24]}, "top_over_the_lowest_form_eV": {"r²SCAN": 3.96}}], "lowest_route_along_[1-20]": {"hops_in_a_repeat": 17, "repeat_A": {"[1-20]": 7.16, "[21-5]": 0.0}, "highest_hop": 1, "migration_barrier_eV": {"r²SCAN": 3.58, "PBEsol": 3.44, "RPBE": 3.23}}, "lowest_route_along_[21-5]": {"hops_in_a_repeat": 9, "repeat_A": {"[1-20]": 2.15, "[21-5]": 3.97}, "highest_hop": 2, "migration_barrier_eV": {"r²SCAN": 3.96, "PBEsol": 3.8, "RPBE": 3.62}}}], "result": {"in the perfect crystal": {"migration_barrier_eV": {"r²SCAN": 1.23, "PBEsol": 1.24, "RPBE": 1.15}}, "along [1-20]": {"migration_barrier_eV": {"r²SCAN": 3.58, "PBEsol": 3.44, "RPBE": 3.23}}, "along [21-5]": {"migration_barrier_eV": {"r²SCAN": 3.96, "PBEsol": 3.8, "RPBE": 3.62}}, "segregation_energy_eV_negative_if_bound": {"r²SCAN": -2.64, "PBEsol": -2.62, "RPBE": -2.37}, "easiest_direction_less_the_perfect_crystal_eV": {"r²SCAN": 2.36, "PBEsol": 2.2, "RPBE": 2.08}, "agreement": "The methods agree on the sign. In r²SCAN, PBEsol and RPBE the migration barrier is higher along the boundary. They span 0.28 eV, or 12% of the largest.", "log10_rates": {"about": "The common logarithm of (kT/h) exp(−E/kT), per second, with that migration barrier as E. The prefactor is assumed, and entropies and correlation are left out, so it may be off by a few powers of ten. It's for a defect that is already there.", "at_100_C": {"easiest direction": {"r²SCAN": -35.5, "PBEsol": -33.6, "RPBE": -30.7, "spread": 4.8}, "perfect crystal": {"r²SCAN": -3.7, "PBEsol": -3.9, "RPBE": -2.6, "spread": 1.3}}, "at_400_C": {"easiest direction": {"r²SCAN": -13.7, "PBEsol": -12.6, "RPBE": -11.0, "spread": 2.7}, "perfect crystal": {"r²SCAN": 3.9, "PBEsol": 3.9, "RPBE": 4.5, "spread": 0.6}}}}, "structures": {"of": "Ta in place of Si, with one Si vacancy, at the boundary, relaxed in r²SCAN", "cell_A": [[9.3072, 3.9741, 0.0], [-2.8638, 7.9482, 0.0], [0.0, 0.0, 25.7905]], "boundary_at_z_A": 12.9, "symbols": "Mo Mo Mo Mo Mo Mo Mo Mo Mo Si Si Si Si Si Si Si Si Si Si Si Si Si Si Si Si Si Si Mo Mo Mo Mo Mo Mo Mo Mo Mo Mo Mo Mo Mo Mo Mo Mo Mo Mo Mo Mo Mo Mo Mo Mo Mo Mo Mo Mo Mo Mo Mo Mo Mo Mo Mo Mo Mo Mo Mo Mo Mo Mo Mo Mo Mo Si Si Si Si Si Si Si Si Si Si Si Si Si Si Si Si Si Si Si Si Si Si Si Si Si Si Si Si Si Si Si Si Si Si Si Si Si Si Si Si Si Si Si Si Si Si Si Si Si Si Si Si Si Si Si Si Si Si Si Si Si Si Si Si Si Si Si Si Si Si Si Si Si Si Si Si Si Si Si Si Si Si Si Si Si Si Si Si Ta", "lowest_form_A": [[2.23, -1.09, 0.0], [6.46, -0.9, 1.56], [6.46, -0.9, 24.23], [4.38, 2.89, 0.0], [8.61, 3.08, 1.56], [8.61, 3.08, 24.23], [6.52, 6.86, 0.0], [10.75, 7.05, 1.56], [10.75, 7.05, 24.23], [2.42, 1.41, 0.0], [4.62, 0.12, 0.0], [4.27, -2.28, 1.23], [1.44, 0.48, 1.99], [1.44, 0.48, 23.8], [4.27, -2.28, 24.56], [4.56, 5.38, 0.0], [6.77, 4.1, 0.0], [6.42, 1.69, 1.23], [3.59, 4.45, 1.99], [3.59, 4.45, 23.8], [6.42, 1.69, 24.56], [6.71, 9.36, 0.0], [8.92, 8.07, 0.0], [8.56, 5.66, 1.23], [5.74, 8.43, 1.99], [5.74, 8.43, 23.8], [8.56, 5.66, 24.56], [3.57, -0.65, 2.95], [0.72, -0.4, 4.33], [5.02, -0.13, 5.76], [2.15, 0.12, 7.15], [6.46, 0.39, 8.57], [3.59, 0.64, 9.96], [0.66, 0.85, 11.35], [5.01, 1.09, 12.9], [0.66, 0.85, 14.44], [3.59, 0.64, 15.83], [6.46, 0.39, 17.22], [2.15, 0.12, 18.64], [5.02, -0.13, 20.03], [0.72, -0.4, 21.46], [3.57, -0.65, 22.84], [5.72, 3.32, 2.95], [2.87, 3.58, 4.34], [7.17, 3.84, 5.75], [4.3, 4.1, 7.16], [8.6, 4.36, 8.56], [5.74, 4.62, 9.96], [2.85, 4.9, 11.35], [7.07, 5.04, 12.9], [2.85, 4.9, 14.44], [5.74, 4.62, 15.83], [8.59, 4.36, 17.23], [4.3, 4.1, 18.63], [7.16, 3.84, 20.04], [2.87, 3.58, 21.46], [5.72, 3.32, 22.84], [7.87, 7.3, 2.94], [5.02, 7.55, 4.33], [9.32, 7.82, 5.75], [6.45, 8.07, 7.15], [10.75, 8.34, 8.57], [7.91, 8.58, 9.96], [5.03, 8.83, 11.33], [9.26, 9.04, 12.9], [5.03, 8.83, 14.46], [7.91, 8.58, 15.83], [10.75, 8.34, 17.22], [6.45, 8.07, 18.64], [9.31, 7.82, 20.04], [5.02, 7.55, 21.46], [7.87, 7.3, 22.84], [3.62, 1.92, 2.46], [5.71, 0.74, 3.44], [5.74, -1.79, 3.86], [2.86, 1.02, 4.85], [2.88, -1.52, 5.27], [5.02, -2.7, 6.23], [2.16, 2.7, 6.71], [4.29, 1.53, 7.68], [4.3, -1.0, 8.12], [1.45, 1.78, 9.1], [1.47, -0.74, 9.49], [3.56, -1.91, 10.46], [5.74, -0.46, 10.91], [4.76, -1.37, 12.9], [2.63, -0.08, 12.89], [5.74, -0.46, 14.88], [3.56, -1.91, 15.33], [1.47, -0.74, 16.3], [1.45, 1.77, 16.7], [4.3, -1.0, 17.67], [4.29, 1.53, 18.11], [2.16, 2.7, 19.08], [5.02, -2.7, 19.56], [2.88, -1.52, 20.52], [2.86, 1.02, 20.94], [5.74, -1.79, 21.93], [5.71, 0.74, 22.36], [3.62, 1.92, 23.33], [5.76, 5.89, 2.46], [7.85, 4.71, 3.43], [7.89, 2.18, 3.85], [5.0, 4.99, 4.85], [5.02, 2.45, 5.27], [7.16, 1.27, 6.23], [4.3, 6.68, 6.7], [6.44, 5.49, 7.65], [6.44, 2.95, 8.1], [3.59, 5.75, 9.04], [3.56, 3.19, 9.63], [5.65, 2.06, 10.52], [7.88, 3.48, 10.9], [5.04, 6.26, 11.66], [6.96, 2.55, 12.89], [4.76, 3.8, 12.91], [5.04, 6.26, 14.13], [7.88, 3.48, 14.89], [5.65, 2.06, 15.28], [3.56, 3.19, 16.17], [3.58, 5.75, 16.75], [6.44, 2.95, 17.69], [6.44, 5.49, 18.14], [4.3, 6.68, 19.09], [7.16, 1.27, 19.56], [5.02, 2.45, 20.52], [5.0, 4.99, 20.94], [7.89, 2.18, 21.94], [7.85, 4.71, 22.36], [5.76, 5.89, 23.33], [7.91, 9.87, 2.45], [10.0, 8.69, 3.43], [10.04, 6.16, 3.85], [7.16, 8.96, 4.84], [7.17, 6.42, 5.26], [9.31, 5.24, 6.23], [6.45, 10.65, 6.69], [8.6, 9.47, 7.66], [8.62, 6.92, 8.08], [5.74, 9.73, 9.06], [5.77, 7.2, 9.48], [7.86, 6.02, 10.45], [10.12, 7.42, 10.89], [7.22, 10.23, 11.66], [8.99, 6.55, 12.9], [6.84, 7.82, 12.89], [7.22, 10.23, 14.13], [10.12, 7.42, 14.9], [7.86, 6.02, 15.34], [5.77, 7.2, 16.31], [5.74, 9.73, 16.73], [8.62, 6.92, 17.71], [8.6, 9.47, 18.13], [6.45, 10.65, 19.1], [9.31, 5.24, 19.56], [7.17, 6.42, 20.53], [7.16, 8.96, 20.95], [10.04, 6.16, 21.94], [10.0, 8.69, 22.36], [7.91, 9.87, 23.34], [2.48, 2.53, 12.89]], "top_of_the_easiest_route_A": [[2.23, -1.09, 0.0], [6.46, -0.9, 1.56], [6.46, -0.9, 24.23], [4.38, 2.89, 0.0], [8.61, 3.08, 1.56], [8.61, 3.08, 24.23], [6.52, 6.86, 0.0], [10.75, 7.05, 1.56], [10.75, 7.05, 24.23], [2.42, 1.41, 0.0], [4.62, 0.12, 0.0], [4.27, -2.28, 1.23], [1.44, 0.48, 1.99], [1.44, 0.48, 23.8], [4.27, -2.28, 24.56], [4.56, 5.38, 0.0], [6.77, 4.1, 0.0], [6.42, 1.69, 1.23], [3.59, 4.45, 1.99], [3.59, 4.45, 23.8], [6.42, 1.69, 24.56], [6.71, 9.36, 0.0], [8.92, 8.07, 0.0], [8.56, 5.66, 1.23], [5.74, 8.43, 1.99], [5.74, 8.43, 23.8], [8.56, 5.66, 24.56], [3.57, -0.65, 2.94], [0.72, -0.39, 4.32], [5.01, -0.13, 5.74], [2.13, 0.14, 7.1], [6.43, 0.37, 8.55], [3.49, 0.78, 9.8], [0.71, 0.89, 11.31], [4.91, 1.06, 12.95], [0.72, 0.89, 14.45], [3.6, 0.63, 15.88], [6.46, 0.38, 17.25], [2.15, 0.12, 18.66], [5.02, -0.14, 20.05], [0.72, -0.4, 21.47], [3.57, -0.66, 22.85], [5.72, 3.33, 2.93], [2.87, 3.58, 4.32], [7.16, 3.84, 5.74], [4.31, 4.12, 7.13], [8.6, 4.36, 8.55], [5.79, 4.59, 9.94], [3.0, 4.7, 11.54], [7.11, 5.03, 12.91], [2.87, 4.84, 14.52], [5.74, 4.6, 15.82], [8.59, 4.35, 17.22], [4.3, 4.09, 18.66], [7.17, 3.84, 20.04], [2.87, 3.57, 21.47], [5.72, 3.32, 22.85], [7.87, 7.3, 2.94], [5.01, 7.56, 4.32], [9.31, 7.83, 5.74], [6.44, 8.08, 7.13], [10.77, 8.36, 8.55], [7.86, 8.58, 9.94], [5.04, 8.8, 11.34], [9.24, 9.03, 12.94], [5.01, 8.82, 14.46], [7.89, 8.58, 15.85], [10.74, 8.32, 17.25], [6.45, 8.06, 18.65], [9.31, 7.81, 20.05], [5.02, 7.55, 21.47], [7.87, 7.29, 22.85], [3.62, 1.92, 2.44], [5.71, 0.74, 3.42], [5.74, -1.79, 3.84], [2.85, 1.03, 4.82], [2.86, -1.52, 5.25], [5.01, -2.7, 6.22], [2.15, 2.73, 6.7], [4.3, 1.56, 7.58], [4.22, -1.01, 8.03], [1.36, 1.84, 9.03], [1.53, -0.76, 9.47], [2.89, 2.2, 11.67], [4.8, -1.43, 13.02], [2.55, -0.17, 12.83], [2.92, 2.26, 14.12], [5.75, -0.48, 14.94], [3.56, -1.94, 15.36], [1.46, -0.75, 16.31], [1.43, 1.77, 16.74], [4.31, -1.03, 17.73], [4.3, 1.51, 18.16], [2.15, 2.69, 19.11], [5.01, -2.72, 19.58], [2.88, -1.53, 20.54], [2.86, 1.01, 20.96], [5.74, -1.8, 21.95], [5.71, 0.74, 22.37], [3.62, 1.92, 23.35], [5.76, 5.9, 2.45], [7.85, 4.72, 3.42], [7.88, 2.19, 3.85], [5.01, 5.0, 4.83], [5.03, 2.46, 5.24], [7.16, 1.26, 6.23], [4.3, 6.68, 6.68], [6.46, 5.5, 7.65], [6.45, 2.94, 8.08], [3.69, 5.73, 9.06], [3.64, 3.25, 9.51], [5.69, 1.9, 10.48], [7.9, 3.46, 10.9], [5.03, 6.24, 11.63], [6.91, 2.51, 12.85], [4.81, 3.78, 13.14], [5.06, 6.25, 14.09], [7.89, 3.47, 14.86], [5.7, 2.03, 15.32], [3.61, 3.2, 16.35], [3.59, 5.74, 16.77], [6.46, 2.94, 17.72], [6.45, 5.48, 18.15], [4.3, 6.67, 19.11], [7.17, 1.26, 19.58], [5.03, 2.44, 20.54], [5.01, 4.99, 20.97], [7.89, 2.18, 21.95], [7.86, 4.71, 22.37], [5.77, 5.89, 23.35], [7.91, 9.87, 2.45], [10.0, 8.69, 3.42], [10.03, 6.16, 3.85], [7.15, 8.97, 4.83], [7.17, 6.43, 5.25], [9.3, 5.25, 6.21], [6.45, 10.66, 6.69], [8.59, 9.47, 7.67], [8.6, 6.95, 8.08], [5.71, 9.73, 9.05], [5.78, 7.21, 9.49], [7.86, 6.03, 10.44], [10.04, 7.62, 10.9], [7.24, 10.22, 11.64], [9.07, 6.54, 12.85], [6.88, 7.8, 12.86], [7.2, 10.21, 14.11], [10.02, 7.46, 14.88], [7.85, 6.01, 15.33], [5.76, 7.19, 16.32], [5.73, 9.72, 16.74], [8.6, 6.92, 17.72], [8.59, 9.46, 18.15], [6.45, 10.64, 19.11], [9.31, 5.23, 19.58], [7.17, 6.42, 20.54], [7.16, 8.96, 20.96], [10.03, 6.15, 21.94], [10.0, 8.68, 22.37], [7.91, 9.86, 23.35], [4.76, -1.19, 10.56]]}, "run_times": ["search for forms and paths on the learned potential PET-MAD (161 atoms): 1,578 s on 16 vCPUs (AMD EPYC).", "force constants on the learned potential PET-MAD, from which DFT's optimiser starts, 7 runs (161 atoms): 39 to 276 s each on 8 vCPUs (AMD EPYC, Intel Xeon).", "r²SCAN relaxations of forms, paths and saddles in the DFT code, 7 runs (161 atoms): 15 to 147 s each on one H100.", "search for forms and paths on the learned potential PET-MAD, 10 runs (80 to 161 atoms): 2 to 446 s each on 8 vCPUs (AMD EPYC, Intel Xeon).", "r²SCAN single point, with a search for lower electronic states, in the DFT code, 9 runs (161 to 432 atoms): 32 to 69 s each on one H100.", "PBEsol stresses of the perfect crystal, for its lattice, in the DFT code (3 atoms): 20 s on 16 vCPUs (AMD EPYC).", "PBEsol single point, with a search for lower electronic states, in the DFT code, 5 runs (161 to 432 atoms): 16 to 35 s each on one H100.", "RPBE stresses of the perfect crystal, for its lattice, in the DFT code (3 atoms): 19 s on 16 vCPUs (AMD EPYC).", "RPBE single point, with a search for lower electronic states, in the DFT code, 5 runs (161 to 432 atoms): 16 to 32 s each on one H100.", "r²SCAN single point, with a search for lower electronic states, in the DFT code (162 atoms): 27 s on one H200.", "PBEsol single point, with a search for lower electronic states, in the DFT code (162 atoms): 14 s on one H200.", "RPBE single point, with a search for lower electronic states, in the DFT code (162 atoms): 22 s on one H200.", "r²SCAN relaxations of forms, paths and saddles in the DFT code, 3 runs (80 atoms): 226 to 417 s each on 8 vCPUs (AMD EPYC 9755).", "r²SCAN single point, with a search for lower electronic states, in the DFT code, 6 runs (80 to 81 atoms): 231 to 442 s each on 8 vCPUs (AMD EPYC, AMD EPYC 9755).", "PBEsol single point, with a search for lower electronic states, in the DFT code, 4 runs (80 to 81 atoms): 78 to 134 s each on 8 vCPUs (AMD EPYC, AMD EPYC 9755).", "RPBE single point, with a search for lower electronic states, in the DFT code, 4 runs (80 to 81 atoms): 99 to 144 s each on 8 vCPUs (AMD EPYC, AMD EPYC 9755).", "r²SCAN relaxation (80 atoms): 69 s on 8 vCPUs (AMD EPYC 9755).", "rev-vdW-DF2 stresses of the perfect crystal, for its lattice, in the DFT code (3 atoms): 36 s on 16 vCPUs (Intel Xeon).", "rev-vdW-DF2 single point, with a search for lower electronic states, in the DFT code, 2 runs (80 to 81 atoms): 112 to 177 s each on 8 vCPUs (AMD EPYC, AMD EPYC 9755).", "r²SCAN relaxation (431 atoms): 18 s on one H100.", "rev-vdW-DF2 single point, with a search for lower electronic states, in the DFT code, 2 runs (431 to 432 atoms): 21 to 34 s each on one H100."]}